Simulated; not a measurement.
{"step": "Rh(C2H4)2(Cp)* → Rh(C2H4)(Cp)* + C2H4*", "covered_by": "CO*, 12 in the cell, or 7.6 a nm²", "abbreviations": {"Cp": "cyclopentadienyl, C5H5"}, "face": "Rh(111)", "about": "Part of a network of reactions for the thermal atomic layer deposition of Rh on itself. The slab was cut from the crystal at rev-vdW-DF2's lattice (a = 3.811 Å), and is 6.6 Å thick, with its lowest 50% of atoms held. In rev-vdW-DF2's tests of this slab with Cl, CO and an adatom, a finer k-mesh than the energies' moved an energy of adsorption by up to 0.01 eV (0.6%), a wider cell (where the site was the same) by 0.04 eV (2.1%), and more held layers by 0.06 eV (3.0%), where the percentages are of those energies' mean size. The clean slab has no moment in rev-vdW-DF2, but r²SCAN+rVV10 has a magnetic state that is 3 meV an atom lower, which isn't used.", "method": "Plane-wave PAW DFT in our DFT code. rev-vdW-DF2 made the structures and vibrations, from starts that learned potentials proposed, and r²SCAN+rVV10, optB88-vdW and RPBE are single points on those structures. optB88-vdW is close kin to rev-vdW-DF2, so their agreement shows little. RPBE has no dispersion, so it binds large fragments too weakly, to the slab and to each other. A star marks what is adsorbed. Energies are electronic, with no zero-point energy unless they say so. PET-MAD ran with D3 dispersion. The slab is Rh100, with its lowest 50 atoms held, in a cell of 1.57 nm² by 27.5 Å, with a dipole correction. Its k-mesh is 2×2 shifted for structures and 3×3 for energies, which are extrapolated from a Gaussian smearing of 0.2 eV. Each energy had a search for lower electronic states. rev-vdW-DF2's also tested for a magnet, and the other methods have spin only where it found one. In a bond or a structure the slab's atoms are marked (s) and the layer's (l), and z is from the slab's highest atom under the layer alone. Atoms count as bonded within 1.22 times the sum of their covalent radii plus 0.1 Å, and hollows of different stacking aren't told apart. Wavenumbers are with the slab held still, so by the reduced mass the stretch of a bond to one of its atoms is too low, by up to about half where that atom is much the lighter. The layer is held still too, so the stretch of a heavy atom's bond to one of its light atoms can be several times too low. The layer's copies are spectators, and whatever the equation names is added to them. Every structure has that same count, which stay whole on the slab but are arranged anew, and its energy is taken against the layer alone, as its own search arranged it, which needn't be the lowest way. What is added can squeeze the spectators into the rest of a small cell, which can cost more than on a wide face at this coverage. Only a metal atom that is added, bare or in a complex, may bond to spectators, and not if one of its ligands is their like. Any other bond to one counts as another species, and so as another step. Whether such a layer would form, or last at a process's temperature, isn't tested here. Each reactant and product is at its lowest found, in a cell of its own with the whole layer. But Rh(C2H4)2(Cp)* was sought by landing the free molecule, so a lower form may lie behind a barrier. A path may pass through such a form, and the values still count from the given one.", "the_layer_alone_in_rev-vdW-DF2": {"copies_by_their_bonds": {"C to 3 Rh": 9, "C to 1 Rh": 3}}, "search": "The learned potential PET-MAD began 32 scans, tried tops in 112 further arrangements of the spectators, and refined the lowest. DFT tried 3 of its lowest paths, and a lower one may exist. Moves between sites, of the spectators too, are taken to be faster than the step.", "known_errors": ["Against 15 barriers of small molecules on Ru, Rh, Ir and NiAl, derived from measurements (three are those of functionals that match molecular beams, one of them RPBE), the mean absolute error was 0.41 eV (46% of the mean size) in rev-vdW-DF2, 0.50 (55%) in r²SCAN+rVV10, 0.35 (39%) in optB88-vdW and 0.16 (18%) in RPBE. On average rev-vdW-DF2 put the 7 from the gas 0.56 eV (77%) too low, the 5 splittings on the surface 0.29 eV (31%) too low and the 3 recombinations 0.28 eV (22%) too high. In rev-vdW-DF2, 29 differences between them of over 0.2 eV (0.87 on average) were 58% off, and 86% had the right sign. So rev-vdW-DF2 missed our pass mark (0.2 eV and 25%, with differences under 50% off and 85% right in sign). RPBE met it. Trends between faces are barely tested. No measured case had a halogen, a precursor or a large ligand, or was on Mo or a silicide.", "In all 26 whole reactions that were checked against tabulated enthalpies (of metal halides, carbonyls and RuO₄), all four methods put the way from the gaseous precursor to the film too far uphill, by a mean 1.6 to 1.9 eV a molecule (47% to 57% of the mean size). Their spread doesn't show this error, and how it's shared among the steps is unknown.", "That check is of clean faces. Among spectators only two values were checked, water's binding among O on Ru and CO's barrier to burning among O on Rh (with 0.44 of a layer, against the measured 0.5), and the mean absolute error was 0.18 eV (20% of the mean size) in rev-vdW-DF2, 0.33 (37%) in r²SCAN+rVV10, 0.18 (21%) in optB88-vdW and 0.27 (30%) in RPBE. These are too few for a pass.", "A lower arrangement may exist. A fragment that is no step's reactant has seldom had such a start.", "Of 161 random states and tops on covered faces, a search twice as long from another seed found one lower by over 0.1 eV for 29 (18%), by 1.12 eV at most, and only a higher one for 25. It found one for 1 of the 2 that had none.", "In 14 random cases with no spin in the narrower cells, VASP's r²SCAN+rVV10 gave the saddles' heights over their two ends within 0.008 eV of this program's on average (1.0% of their mean size), and 0.04 eV at worst."], "outcome": "The top is a saddle that was converged on DFT's forces, with a negative curvature along its mode. DFT relaxations from its two sides gave the structures before and after it. Those could stop at 0.05 eV/Å, so either may be a shelf and no true minimum.", "top_above_the_reactants_eV": {"covered": {"rev-vdW-DF2": 2.27, "r²SCAN+rVV10": 2.28, "optB88-vdW": 2.17, "RPBE": 2.7, "range": "0.53 eV, 23% of their mean size (0.11 eV without RPBE)"}, "clean": {"r²SCAN+rVV10": 1.58, "optB88-vdW": 1.51, "RPBE": 1.5}}, "top_above_the_free_molecule_eV": {"covered": {"rev-vdW-DF2": 0.1, "r²SCAN+rVV10": -0.35, "optB88-vdW": 0.01, "RPBE": 3.11, "range": "3.46 eV, 388% of their mean size (0.45 eV without RPBE)", "signs": "differ"}, "clean": {"r²SCAN+rVV10": -0.19, "optB88-vdW": 0.13, "RPBE": 1.76}}, "rise_of_the_top_from_the_clean_face_eV": {"r²SCAN+rVV10": -0.15, "optB88-vdW": -0.12, "RPBE": 1.34, "signs": "differ, but only by RPBE's"}, "rates": {"about": "By transition-state theory, at kT/h over the highest in free energy of the top and the two sides, with no tunnelling, diffusion or count of equivalent paths. Where two fragments meet, a constant is per site, and is to be multiplied by both coverages. The adsorbate's atoms vibrate harmonically on a rigid slab, with imaginary modes and those under 50 cm⁻¹ raised to that, which understates the entropy of what is loosely bound. They leave out the layer's own vibrations and the entropy of its arrangements. The products apart have no energy here, so no rise to them is counted.", "°C": [200, 300, 400], "forward": {"rev-vdW-DF2_zero_point_change_to_the_top_eV": -0.02, "rev-vdW-DF2_prefactor_over_the_top_at_300_°C_per_s": "6.2e+12", "log10_rate_constant_per_s": {"rev-vdW-DF2": [-11.3, -7.0, -4.0], "r²SCAN+rVV10": [-11.3, -7.1, -4.1], "optB88-vdW": [-10.2, -6.1, -3.3], "RPBE": [-15.8, -10.8, -7.2], "range": [5.6, 4.7, 3.9], "range_without_RPBE": [1.1, 1.0, 0.8]}}, "from_the_gas": {"about": "Of an ideal gas that is trapped at every collision, and then either leaves or takes this step, on 15 sites a nm². It assumes a free way to where the path begins, which may be a ready hole in the layer, so the real chance may be orders of magnitude lower.", "collisions_per_site_and_s_at_10_Pa": [5400.0, 4900.0, 4500.0], "log10_chance_per_collision_if_the_way_in_is_free": {"rev-vdW-DF2": [-6.6, -6.3, -6.0], "r²SCAN+rVV10": [-1.9, -2.4, -2.7], "optB88-vdW": [-5.7, -5.5, -5.4], "RPBE": [-38.7, -32.7, -28.5], "range": [36.8, 30.3, 25.8], "range_without_RPBE": [4.7, 3.9, 3.3]}}}, "in_rev-vdW-DF2": {"apart": {"Rh(C2H4)2(Cp)*": "C to 1 Rh (×5)"}, "along_the_path": {"before": {"eV_against_the_top_on_the_structures_mesh": -2.06, "parting_Rh1–C2_Å": 2.13, "bonded": "C to 1 Rh (×5)"}, "top": {"eV_against_the_top_on_the_structures_mesh": 0.0, "parting_Rh1–C2_Å": 4.04, "bonded": "C to 1 Rh (×3)"}, "after": {"eV_against_the_top_on_the_structures_mesh": -0.47, "parting_Rh1–C2_Å": 4.42, "bonded": "C to 1 Rh (×5)"}}, "at_the_top": {"bonds_to_the_slab_Å": {"C14–Rh(s)": [2.19], "C16–Rh(s)": [2.2], "C18–Rh(s)": [2.24]}, "own_bonds_Å": {"C2–C5": 1.35, "Rh1–C8": 2.1, "Rh1–C11": 2.1, "C8–C11": 1.41, "Rh1–C14": 2.46, "Rh1–C16": 2.39, "C14–C16": 1.5, "Rh1–C18": 2.42, "C16–C18": 1.49, "Rh1–C20": 2.09, "C18–C20": 1.45, "Rh1–C22": 2.08, "C14–C22": 1.46, "C20–C22": 1.44}, "bader_charge_e": 0.57, "bader_charges_e": {"Rh1": 0.44, "C2": -0.08, "C5": -0.07, "C8": -0.08, "C11": -0.09, "C14": -0.12, "C16": -0.2, "C18": -0.13, "C20": -0.06, "C22": -0.07}, "work_function_eV": {"the_layer_alone": 6.87, "with_it": 5.45}, "wavenumbers_cm-1": "92i 47 53 67 93 106 111 140 150 160 167 179 229 293 301 326 355 406 443 450 486 512 611 654 724 764 794 807 818 862 880 910 921 938 940 956 961 971 977 993 1020 1037 1056 1182 1183 1202 1206 1226 1279 1319 1327 1358 1420 1441 1485 1574 2937 3002 3009 3080 3083 3085 3105 3105 3157 3173 3180 3183 3209", "to_the_nearest_spectators_Å": ["H23–O(l) 2.03", "H4–O(l) 2.19", "H21–O(l) 2.23"], "structure_Å": "Rh1 0.00 0.00 4.19; C2 -3.36 -1.78 2.80; H3 -2.68 -0.93 2.92; H4 -4.42 -1.54 2.84; C5 -2.93 -3.06 2.84; H6 -3.64 -3.88 2.88; H7 -1.89 -3.35 2.97; C8 1.19 0.28 5.89; H9 2.26 0.35 5.64; H10 0.79 1.15 6.42; C11 0.54 -0.97 5.97; H12 -0.37 -1.08 6.57; H13 1.09 -1.90 5.79; C14 -0.31 -1.22 2.07; H15 -1.05 -1.96 2.36; C16 -0.68 0.22 1.91; H17 -1.64 0.65 2.24; C18 0.59 0.98 2.05; H19 0.61 2.05 2.23; C20 1.51 0.11 2.75; H21 2.51 0.39 3.07; C22 0.95 -1.22 2.80; H23 1.47 -2.10 3.16; Rh(s) -0.20 -1.83 -0.03; Rh(s) -1.54 0.43 -0.10; Rh(s) 1.12 0.52 -0.08; O(l) 2.54 -3.70 2.53; O(l) -6.25 -0.36 2.60; O(l) 3.71 2.19 2.54"}}, "notes": ["In RPBE the reactant lies above the free molecule at this structure, so barriers and rates from that state mean little there."], "doubts": ["The barrier to getting through the layer from the gas has no estimate here, and may be what limits this step."], "run_times": ["a search for a fragment's layers with the learned potential PET-MAD (162 atoms): 3,281 s on 16 vCPUs (AMD EPYC).", "anneals by molecular dynamics, and relaxations with a learned potential, and not DFT (124 atoms): 139 s on one shared H100.", "relaxations with a learned potential, and not DFT (124 atoms): 2 s on one shared H100.", "rev-vdW-DF2 relaxation of a slab in our DFT code, 4 runs (124 atoms): 182 to 451 s each on 16 vCPUs (AMD EPYC, Intel Xeon).", "rev-vdW-DF2 single point on a slab in our DFT code, with a search for lower electronic states, 4 runs (124 to 147 atoms): 228 to 2,929 s each on 16 vCPUs (AMD EPYC, Intel Xeon).", "a search for a fragment's poses with the learned potential PET-MAD (123 atoms): 1,338 s on 16 vCPUs (AMD EPYC).", "a search for a step's saddles with the learned potential PET-MAD, 2 runs (123 to 147 atoms): 4,137 to 4,425 s each on 16 vCPUs (AMD EPYC, Intel Xeon).", "a search for a fragment's poses among spectators with the learned potential PET-MAD (147 atoms): 512 s on 16 vCPUs (Intel Xeon).", "rev-vdW-DF2 search for a saddle and its ends in our DFT code, with the learned potential PET-MAD choosing the steps (147 atoms): 9,030 s on 16 vCPUs (AMD EPYC).", "r²SCAN+rVV10 single point on a slab in our DFT code, with a search for lower electronic states, 2 runs (124 to 147 atoms): 615 to 824 s each on 16 vCPUs (AMD EPYC, Intel Xeon).", "optB88-vdW single point on a slab in our DFT code, with a search for lower electronic states, 2 runs (124 to 147 atoms): 193 to 495 s each on 16 vCPUs (AMD EPYC, Intel Xeon).", "RPBE single point on a slab in our DFT code, with a search for lower electronic states, 2 runs (124 to 147 atoms): 103 to 138 s each on 16 vCPUs (AMD EPYC, Intel Xeon).", "rev-vdW-DF2 force constants of an adsorbate by finite differences in our DFT code, 4 runs (147 atoms): 1,510 to 3,968 s each on 16 vCPUs (AMD EPYC, Intel Xeon)."]}